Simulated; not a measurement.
{"formula": "YPdSi", "space_group": "Pmmn", "property": "core-level shift in X-ray photoemission", "of": {"line": "Si 2p", "reference": "silicon, in space group 227"}, "method": {"name": "r²SCAN without spin–orbit coupling, with a core electron lifted to the Fermi level on one atom in a supercell of 48 atoms, and the valence electrons relaxed (ΔSCF). Our own script subtracts the reference crystal's result", "program": "VASP 6.6.1, with our DFT code and pydefect 0.10.1 for a charged supercell's images", "known_error": "In our tests on 43 lines of metals it missed the measured shifts by 0.3 eV on average, and Pd's and Pt's in intermetallics were about 0.6 too high."}, "notes": ["The reference is counted from its valence band's top, so the shift is higher than it would be from its Fermi level, by up to its gap. The reference's hole is corrected for its periodic images, and that is subtracted with it.", "The sites of Si are numbered as the structure lists them, and a value without a site is the mean over its atoms.", "A positive shift is a higher binding energy than the reference's. The initial-state part is from the level's depth in the ground state, and the screening part is positive where the hole is screened less well than in the reference. Satellites, vibrations and surfaces are left out.", "The level's depth is from the crystal's own cell, and the screening part from two runs of the supercell with the same settings, with the hole and without. There the hole's atom is a species of its own, and the others may have softer PAW files.", "The reference was calculated at its measured structure."], "structure": {"origin_choice": 2, "cell": {"a": 4.322, "b": 13.996, "c": 7.437}, "sites": [["Y", "2a", 0.25, 0.25, 0.1995], ["Y", "2b", 0.25, 0.75, 0.2081], ["Y", "4e", 0.25, 0.002, 0.2891], ["Pd", "4e", 0.25, 0.1419, 0.5762], ["Pd", "4e", 0.25, 0.5947, 0.9186], ["Si", "4e", 0.25, 0.1036, 0.9077], ["Si", "4e", 0.25, 0.6576, 0.5904]], "relaxed_in": "r²SCAN", "starting_structure": "a calculated one from the Materials Project"}, "values": {"binding_energy_from_the_fermi_level_eV": 98.52, "binding_energy_shift_eV": -0.27, "initial_state_part_eV": 0.18, "screening_part_eV": -0.45, "binding_energy_from_the_fermi_level_by_site_eV": {"Si1": 98.33, "Si2": 98.72}, "binding_energy_shift_by_site_eV": {"Si1": -0.46, "Si2": -0.07}, "initial_state_part_by_site_eV": {"Si1": 0.05, "Si2": 0.31}, "screening_part_by_site_eV": {"Si1": -0.51, "Si2": -0.39}, "counted_from": "the Fermi level", "reference_counted_from": "the valence band's top"}, "ground_state": {"method": "r²SCAN", "program": "our DFT code", "energy_above_hull_meV_per_atom": 0, "magnetic_order": "none"}, "run_times": {"this_property": ["Our DFT code, r²SCAN DFPT permittivity and Born charges with their ground state (2 atoms, 9×9×9 k-mesh, further k-points of its own for the field's response): 3 s on 4 vCPUs (AMD EPYC).", "pydefect, image-charge correction: 2 s on 4 vCPUs (AMD EPYC).", "Its runs, timed or not, include those on its reference."]}}